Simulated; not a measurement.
{"formula": "Mg4AgAu3", "space_group": "R-3m", "property": "optical response and colour of a metal", "method": {"name": "r²SCAN", "program": "dft", "known_error": "In our tests on 21 metals, its reflectance near 633 nm missed the measured one by 4 percentage points in the median, but by 19 to 28 in copper, TiN and AuAl₂, and in an earlier test by 38 in VN."}, "notes": ["The spectrum is that of independent particles, without local fields or spin–orbit coupling. The free electrons' damping isn't calculated, but taken as 0.1 eV. The transitions between bands are smeared by 0.1 eV, and their lifetimes, which would smooth peaks and dips, are left out.", "A reflectance is a flat surface's at normal incidence, and the colour is that of its mirror reflection in daylight. They and ε are means over polarisations. The film is free-standing and has that mean ε, and the sunlight is AM1.5G. The sphere is far smaller than the wavelength, and a value for a range is a mean over photon energy.", "r²SCAN puts the filled d bands of Au too high, so any transitions from them begin too low, in a true metal by some tenths of an eV.", "The lowest plasmon is taken as the first energy at which ε₁ rises through zero with an ε₂ under 2, or under 5 if that zero is sharp. The strongest peak of energy loss can lie far higher."], "structure": {"cell": {"a": 4.632, "c": 22.748}, "sites": [["Mg", "6c", 0, 0, 0.1271], ["Mg", "6c", 0, 0, 0.3771], ["Ag", "3a", 0, 0, 0], ["Au", "3b", 0, 0, 0.5], ["Au", "6c", 0, 0, 0.2537]], "relaxed_in": "r²SCAN", "starting_structure": "a calculated one from the Alexandria database"}, "values": {"unscreened_plasma_energy_of_free_electrons_eV": 8.04, "least_unscreened_plasma_energy_over_polarisations_eV": 7.75, "polarisation_of_plasmon_and_onset": "none, as they are those of the mean ε", "lowest_plasmon_eV": 7.78, "interband_onset_eV": null, "reflectance_percent": {"450 nm": 86, "550 nm": 87, "633 nm": 86, "650 nm": 85}, "permittivity_at_633_nm": {"ε1": -30, "ε2": 15}, "interband_ε2": {"0.5 eV": 65, "0.75 eV": 30, "1 eV": 21, "1.25 eV": 28, "1.5 eV": 28, "2 eV": 13, "3 eV": 2.8, "5 eV": 2.9}, "plasmonic_quality_−ε1/ε2_at_633_nm": 2.0, "colour_CIELAB": {"L*": 94, "a*": 0, "b*": 0, "C*": 0}, "sunlight_absorbed_by_an_opaque_piece_percent": 15, "daylight_through_a_10_nm_film_percent": 24, "width_of_hyperbolic_range_eV": 0.0, "absorption_of_a_small_sphere_in_water_um2_per_um3": {"400 to 700 nm": 7.9, "700 to 1350 nm": 2.3}, "mean_interband_ε2_from_800_to_2500_nm": 30}, "ground_state": {"method": "r²SCAN", "program": "dft", "energy_above_hull_meV_per_atom": 1, "magnetic_order": "none"}, "notes_on_the_results": {"notes": ["The free electrons' plasma energy is 8.04 eV (8.2 across c and 7.7 along c). With the transitions between bands, the lowest plasmon lies at 7.78 eV, where the mean ε₁ rises through zero and ε₂, with the free electrons' part, is 1.7. By axis, the lowest plasmons are: 7.79 eV across c and 7.77 eV along c.", "Up to 8 eV, the mean ε₂ of the transitions between bands has local peaks of 29 at 1.4 eV and 3.8 at 5.4 eV. It is already over 1 at 0.3 eV, the lowest energy that is looked at, so no onset is given. A clear window, in which it stays under 1 just above the plasmon, is looked for only where the plasmon lies under 5 eV.", "Between 0.5 and 5 eV, a small sphere of it in water absorbs with its most prominent peak at 4.00 eV, where its cross-section for each volume is 253 μm² per μm³ and ε is −3.5 + 1.7i. The sphere's plasmon needs ε₁ near −3.5 and a small ε₂."]}, "run_times": {"this_property": ["r²SCAN single point with independent-particle optics (8 atoms, 500 k-points, 102 bands, k·p interpolation between the k-points): 63 s on 4 vCPUs (AMD EPYC)."]}}